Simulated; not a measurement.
{"formula": "Ti3Co", "space_group": "I-42m", "property": "orbital make-up of the electronic states", "method": {"name": "r²SCAN, with Löwdin's projections of the states", "program": "our DFT code", "known_error": "In our tests on 61 crystals, our DFT code and VASP agreed within 0.05 eV on a centre and 1 point on a share nine times in ten, but another choice of orbitals often changes a share by 10 to 60% of itself, and typically moves a centre by 0.1 eV, or by 0.3 for an early metal's d and 0.7 for a metal's p."}, "notes": ["Our DFT code projects the states on free atoms' orbitals, made orthogonal by Löwdin's method, and our own script averages over energy, so counts and shares are approximate.", "A shell's centre is the mean energy of the middle 80% of its filled states, over all its element's atoms, and its marks are the means around their 10% and 90% points. Its count includes its share of the bonds, so a formally empty shell has one too.", "Energies are from the Fermi level, and states are counted down to −12 eV, or −17 for Ti 3d. A shell may have gaps between its marks, so its centre is a mean and needn't be a level. Weight in a distant band can pull a mark far out, and the centre too.", "Densities of states are of both spins, and are converged to about 5%, except beside narrow peaks and in dips. Those at the Fermi level are averaged over about 0.1 eV, so beside a steep edge they take in its tail.", "The rest of the states lies in shells that aren't named, such as most elements' outer s, or in no orbital, as between the atoms. Most metals' empty p shells aren't projected on, so their neighbours' counts and shares take in part of that weight.", "The remaining notes are on the crystal's structure and ground state.", "r²SCAN puts the magnetic metals Cr, Fe and Co too low in energy beside many of their compounds, so one that has been made can seem unstable, most of all where that element is among its competing phases.", "r²SCAN can give a metal moments that are too large, or that the real one lacks, and can choose the wrong order."], "caution": "The crystal's structure or ground state is in some doubt; see the notes after the results.", "values": {"filled_shells": {"Ti 3d": {"electrons_per_atom": 2.9, "centre_eV": -1.47, "lower_mark_eV": -3.1, "upper_mark_eV": -0.2}, "Co 3d": {"electrons_per_atom": 7.9, "centre_eV": -2.21, "lower_mark_eV": -3.0, "upper_mark_eV": -1.2}}, "states_at_the_fermi_level_per_eV_per_atom": 1.04, "mean_states_per_eV_per_atom_in_ranges_from_the_fermi_level": {"−1.5 to 0 eV": 1.11, "−0.3 to 0 eV": 1.23, "0 to 0.3 eV": 1.03, "0 to 1.5 eV": 1.29}, "shares_at_the_fermi_level_percent": {"Ti 3d": 76, "Co 3d": 11, "the rest": 13}, "states_at_the_fermi_level_per_eV_per_atom_of_its_element": {"Ti 3d": 1.04, "Co 3d": 0.45}}, "structure": {"cell": {"a": 9.643, "c": 5.227}, "sites": [["Ti", "8f", 0.3547, 0, 0], ["Ti", "8i", 0.0961, 0.0961, 0.2408], ["Ti", "8i", 0.2061, 0.2061, 0.7395], ["Co", "8g", 0.2914, 0, 0.5]], "relaxed_in": "r²SCAN", "starting_structure": "a calculated one from the Alexandria database"}, "ground_state": {"method": "r²SCAN", "program": "our DFT code", "energy_above_hull_meV_per_atom": 83, "magnetic_order": "antiferromagnetic", "kind_of_order_is_decided_in_this_method": false}, "notes_on_the_results": {"notes": ["Within 1.5 eV of the Fermi level the density of states, per eV and atom and averaged over about 0.1 eV, is highest (1.79) at −0.35 eV. It stays above half of that from −0.93 to +0.28 eV. Within 1.5 eV of the Fermi level it is lowest (0.75) at −1.40 eV.", "The remaining notes are on the crystal's structure and ground state.", "Another structure of this formula, one built by analogy in space group Cmcm, lies 16 meV per atom below the crystal.", "The magnetic order is undecided, since the lowest states are too close to rank with confidence.", "In its magnetic order, a distortion strains the crystal by up to 1.4% and shifts atoms by up to 0.01 Å, which is averaged out in the structure that is given."]}, "run_times": {"this_property": ["Our DFT code, r²SCAN single point with density of states (32 atoms, 147 k-points, 980-point k-mesh for the density of states, spin-polarised): 15 min on 16 vCPUs (Intel Xeon)."]}}